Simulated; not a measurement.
{"material": "amorphous Ta₀.₆Mg₀.₄O₁.₉ on GaN", "family": "amorphous insulators on GaN and silicon carbide", "design": {"channel": "GaN", "host": "Ta", "guest": "Mg", "share": 0.4, "nitrogen": 0}, "what": "one periodic stack of amorphous Ta₀.₆Mg₀.₄O₁.₉ and GaN(0001), with two interfaces", "formula": "Ga120Mg16Ta24H18N120O85", "method": "Quenched from the melt with the learned potential PET-MAD, and partly relaxed in r²SCAN with the channel's inner planes held. The barriers use this stack's line-up, HSE06 edges for the channel, and dielectric-dependent PBE0 edges for the vibrating glass. The channel is two mirrored halves, whose backs are capped with hydrogen and face each other across a gap.", "check_against_measurements": {"summary": "Barriers for holes were compared with 18 photoemission values from three groups, mostly of simple oxides on GaN. A change of insulator within one group's values was 0.63 eV off, against 1.03 eV for predicting no change, but among the metal oxides alone it was hardly better than predicting no change. Barriers for electrons failed the same check (1.6 eV off, no better than no change), and oxynitrides, the interface's own dipole and the other properties are unchecked.", "properties": {"barrier for holes": {"bar": "missed, with an error in a change of 0.63 eV, where 0.5 was allowed and predicting no change gives 1.03", "least_change_taken_as_resolved": "0.65 eV"}}, "failed": {"barrier for electrons": "an error in a change of 1.63 eV, against a bar of 0.50 and 1.60 for predicting no change"}}, "known_limit": "Against 12 measured cases on GaN and SiC, ten of this method's conduction edges were within about 0.8 eV, as often high as low. MgO's was about 3 eV too low, and that of an oxide of Al and Ti 1.5 eV too high. So a change in the barrier for electrons between insulators was no better than predicting none.", "caveats": ["By our own rule, a cell is partly crystallised if its cations' strongest Bragg peak is over half a perfect crystal's. Glassy ones have 0.15 to 0.4 of it, and some lie between.", "The hybrid's gaps of these glasses can miss those of real films by about 2 eV either way. Silica's is 9.9 eV against a measured 8.9 (Afanas'ev and Stesmans, 2000), and MgO's barriers on GaN are 2.3 eV for holes and 0.1 for electrons, against a measured 1.2 and 2.8 (Supardan and colleagues, 2019)."], "against_photoemission": "This very pair wasn't compared. In the check's Ta₂O₅ on GaN, the insulator's conduction edge over the channel's valence edge is 0.78 eV above one group's measured value, and the barrier for holes is 0.44 eV above one group's measured value. This design may miss by another amount.", "quench_ps": 13.8, "partly_crystallised": false, "strongest_bragg_peak_of_the_cations": 0.227, "barriers_ev": {"electrons": 2.014, "holes": 1.107}, "r2scan_gap_at_one_k_point_ev": 2.412, "largest_force_left_ev_angstrom": 0.047, "structure_from_learned_potential": {"lattice_angstrom": [[9.567, 5.524, 0.0], [-9.567, 5.524, 0.0], [0.0, 0.0, 46.467]], "sites_fractional": [["Ga", 0.0049, 0.5017, 0.6043], ["Ga", 0.1676, 0.8394, 0.603], ["Ga", 0.9987, 0.0022, 0.6021], ["Ga", 0.1619, 0.3281, 0.604], ["Ga", 0.3295, 0.6686, 0.6054], ["Ga", 0.3343, 0.1692, 0.6007], ["Ga", 0.5016, 0.4942, 0.6073], ["Ga", 0.6613, 0.833, 0.6052], ["Ga", 0.496, 0.0004, 0.603], ["Ga", 0.6721, 0.3352, 0.5997], ["Ga", 0.8381, 0.6671, 0.6018], ["Ga", 0.8323, 0.1676, 0.6043], ["N", 0.1676, 0.6723, 0.5901], ["N", 0.3335, 0.0017, 0.5886], ["N", 0.1659, 0.1655, 0.5886], ["N", 0.3346, 0.4998, 0.5933], ["N", 0.4962, 0.8327, 0.5901], ["N", 0.5032, 0.3361, 0.589], ["N", 0.6653, 0.6653, 0.5925], ["N", 0.8286, 0.9982, 0.5906], ["N", 0.6647, 0.163, 0.5897], ["N", 0.8412, 0.5035, 0.5884], ["N", 0.001, 0.8366, 0.5887], ["N", 0.9986, 0.3329, 0.5895], ["Ga", 0.1669, 0.6674, 0.5482], ["Ga", 0.3333, 0.9997, 0.5472], ["Ga", 0.1662, 0.1665, 0.5472], ["Ga", 0.3339, 0.5001, 0.5494], ["Ga", 0.4992, 0.8329, 0.5482], ["Ga", 0.5003, 0.3345, 0.5474], ["Ga", 0.6658, 0.6663, 0.5489], ["Ga", 0.8322, 0.9996, 0.5483], ["Ga", 0.6665, 0.1653, 0.5476], ["Ga", 0.8358, 0.5011, 0.5471], ["Ga", 0.0007, 0.834, 0.5473], ["Ga", 0.9997, 0.3333, 0.548], ["N", 0.0, 0.5, 0.5342], ["N", 0.1667, 0.8333, 0.5342], ["N", 0.0, 0.0, 0.5342], ["N", 0.1667, 0.3333, 0.5342], ["N", 0.3333, 0.6667, 0.5342], ["N", 0.3333, 0.1667, 0.5342], ["N", 0.5, 0.5, 0.5342], ["N", 0.6667, 0.8333, 0.5342], ["N", 0.5, 0.0, 0.5342], ["N", 0.6667, 0.3333, 0.5342], ["N", 0.8333, 0.6667, 0.5342], ["N", 0.8333, 0.1667, 0.5342], ["Ga", 0.0, 0.5, 0.492], ["Ga", 0.1667, 0.8333, 0.492], ["Ga", 0.0, 0.0, 0.492], ["Ga", 0.1667, 0.3333, 0.492], ["Ga", 0.3333, 0.6667, 0.492], ["Ga", 0.3333, 0.1667, 0.492], ["Ga", 0.5, 0.5, 0.492], ["Ga", 0.6667, 0.8333, 0.492], ["Ga", 0.5, 0.0, 0.492], ["Ga", 0.6667, 0.3333, 0.492], ["Ga", 0.8333, 0.6667, 0.492], ["Ga", 0.8333, 0.1667, 0.492], ["N", 0.1667, 0.6667, 0.4783], ["N", 0.3333, 1.0, 0.4783], ["N", 0.1667, 0.1667, 0.4783], ["N", 0.3333, 0.5, 0.4783], ["N", 0.5, 0.8333, 0.4783], ["N", 0.5, 0.3333, 0.4783], ["N", 0.6667, 0.6667, 0.4783], ["N", 0.8333, 1.0, 0.4783], ["N", 0.6667, 0.1667, 0.4783], ["N", 0.8333, 0.5, 0.4783], ["N", 0.0, 0.8333, 0.4783], ["N", 1.0, 0.3333, 0.4783], ["Ga", 0.1667, 0.6667, 0.4361], ["Ga", 0.3333, 1.0, 0.4361], ["Ga", 0.1667, 0.1667, 0.4361], ["Ga", 0.3333, 0.5, 0.4361], ["Ga", 0.5, 0.8333, 0.4361], ["Ga", 0.5, 0.3333, 0.4361], ["Ga", 0.6667, 0.6667, 0.4361], ["Ga", 0.8333, 1.0, 0.4361], ["Ga", 0.6667, 0.1667, 0.4361], ["Ga", 0.8333, 0.5, 0.4361], ["Ga", 0.0, 0.8333, 0.4361], ["Ga", 1.0, 0.3333, 0.4361], ["N", 0.0, 0.5, 0.4224], ["N", 0.1667, 0.8333, 0.4224], ["N", 0.0, 0.0, 0.4224], ["N", 0.1667, 0.3333, 0.4224], ["N", 0.3333, 0.6667, 0.4224], ["N", 0.3333, 0.1667, 0.4224], ["N", 0.5, 0.5, 0.4224], ["N", 0.6667, 0.8333, 0.4224], ["N", 0.5, 0.0, 0.4224], ["N", 0.6667, 0.3333, 0.4224], ["N", 0.8333, 0.6667, 0.4224], ["N", 0.8333, 0.1667, 0.4224], ["Ga", 0.0, 0.5, 0.3802], ["Ga", 0.1667, 0.8333, 0.3802], ["Ga", 0.0, 0.0, 0.3802], ["Ga", 0.1667, 0.3333, 0.3802], ["Ga", 0.3333, 0.6667, 0.3802], ["Ga", 0.3333, 0.1667, 0.3802], ["Ga", 0.5, 0.5, 0.3802], ["Ga", 0.6667, 0.8333, 0.3802], ["Ga", 0.5, 0.0, 0.3802], ["Ga", 0.6667, 0.3333, 0.3802], ["Ga", 0.8333, 0.6667, 0.3802], ["Ga", 0.8333, 0.1667, 0.3802], ["N", 0.1667, 0.6667, 0.3665], ["N", 0.3333, 1.0, 0.3665], ["N", 0.1667, 0.1667, 0.3665], ["N", 0.3333, 0.5, 0.3665], ["N", 0.5, 0.8333, 0.3665], ["N", 0.5, 0.3333, 0.3665], ["N", 0.6667, 0.6667, 0.3665], ["N", 0.8333, 1.0, 0.3665], ["N", 0.6667, 0.1667, 0.3665], ["N", 0.8333, 0.5, 0.3665], ["N", 0.0, 0.8333, 0.3665], ["N", 1.0, 0.3333, 0.3665], ["H", 0.3333, 1.0, 0.3445], ["H", 0.1667, 0.1667, 0.3445], ["H", 0.3333, 0.5, 0.3445], ["H", 0.5, 0.8333, 0.3445], ["H", 0.6667, 0.6667, 0.3445], ["H", 0.6667, 0.1667, 0.3445], ["H", 0.8333, 0.5, 0.3445], ["H", 0.0, 0.8333, 0.3445], ["H", 1.0, 0.3333, 0.3445], ["Ga", 0.0004, 0.4988, 0.9996], ["Ga", 0.1713, 0.8316, 0.9998], ["Ga", 0.0006, 0.001, 0.9991], ["Ga", 0.1683, 0.3305, 0.0007], ["Ga", 0.3329, 0.6642, 0.0011], ["Ga", 0.3326, 0.1639, 1.0], ["Ga", 0.4988, 0.4957, 0.0013], ["Ga", 0.6683, 0.8355, 0.001], ["Ga", 0.4997, 0.9955, 0.0006], ["Ga", 0.6677, 0.3285, 0.0024], ["Ga", 0.8308, 0.6593, 0.9994], ["Ga", 0.8376, 0.1675, 0.0022], ["N", 0.1669, 0.6646, 0.0144], ["N", 0.3343, 0.9989, 0.0139], ["N", 0.1664, 0.1634, 0.0143], ["N", 0.3349, 0.4986, 0.0141], ["N", 0.5002, 0.8303, 0.0145], ["N", 0.4988, 0.3297, 0.0144], ["N", 0.667, 0.6657, 0.0128], ["N", 0.8363, 0.9993, 0.0149], ["N", 0.6667, 0.1612, 0.0143], ["N", 0.8335, 0.4973, 0.0146], ["N", 0.9997, 0.8304, 0.0113], ["N", 0.0037, 0.3348, 0.0146], ["Ga", 0.1664, 0.6662, 0.056], ["Ga", 0.3333, 0.9999, 0.0559], ["Ga", 0.1665, 0.1661, 0.0559], ["Ga", 0.3333, 0.4998, 0.0561], ["Ga", 0.5001, 0.833, 0.0562], ["Ga", 0.4993, 0.3324, 0.0562], ["Ga", 0.6671, 0.6667, 0.0556], ["Ga", 0.8344, 0.0, 0.0563], ["Ga", 0.6665, 0.1655, 0.0563], ["Ga", 0.8341, 0.5, 0.0562], ["Ga", 0.0001, 0.8332, 0.0549], ["Ga", 0.0009, 0.3342, 0.0561], ["N", 0.0, 0.5, 0.0697], ["N", 0.1667, 0.8333, 0.0697], ["N", 0.0, 0.0, 0.0697], ["N", 0.1667, 0.3333, 0.0697], ["N", 0.3333, 0.6667, 0.0697], ["N", 0.3333, 0.1667, 0.0697], ["N", 0.5, 0.5, 0.0697], ["N", 0.6667, 0.8333, 0.0697], ["N", 0.5, 0.0, 0.0697], ["N", 0.6667, 0.3333, 0.0697], ["N", 0.8333, 0.6667, 0.0697], ["N", 0.8333, 0.1667, 0.0697], ["Ga", 0.0, 0.5, 0.1118], ["Ga", 0.1667, 0.8333, 0.1118], ["Ga", 0.0, 0.0, 0.1118], ["Ga", 0.1667, 0.3333, 0.1118], ["Ga", 0.3333, 0.6667, 0.1118], ["Ga", 0.3333, 0.1667, 0.1118], ["Ga", 0.5, 0.5, 0.1118], ["Ga", 0.6667, 0.8333, 0.1118], ["Ga", 0.5, 0.0, 0.1118], ["Ga", 0.6667, 0.3333, 0.1118], ["Ga", 0.8333, 0.6667, 0.1118], ["Ga", 0.8333, 0.1667, 0.1118], ["N", 0.1667, 0.6667, 0.1256], ["N", 0.3333, 1.0, 0.1256], ["N", 0.1667, 0.1667, 0.1256], ["N", 0.3333, 0.5, 0.1256], ["N", 0.5, 0.8333, 0.1256], ["N", 0.5, 0.3333, 0.1256], ["N", 0.6667, 0.6667, 0.1256], ["N", 0.8333, 1.0, 0.1256], ["N", 0.6667, 0.1667, 0.1256], ["N", 0.8333, 0.5, 0.1256], ["N", 0.0, 0.8333, 0.1256], ["N", 1.0, 0.3333, 0.1256], ["Ga", 0.1667, 0.6667, 0.1677], ["Ga", 0.3333, 1.0, 0.1677], ["Ga", 0.1667, 0.1667, 0.1677], ["Ga", 0.3333, 0.5, 0.1677], ["Ga", 0.5, 0.8333, 0.1677], ["Ga", 0.5, 0.3333, 0.1677], ["Ga", 0.6667, 0.6667, 0.1677], ["Ga", 0.8333, 1.0, 0.1677], ["Ga", 0.6667, 0.1667, 0.1677], ["Ga", 0.8333, 0.5, 0.1677], ["Ga", 0.0, 0.8333, 0.1677], ["Ga", 1.0, 0.3333, 0.1677], ["N", 0.0, 0.5, 0.1815], ["N", 0.1667, 0.8333, 0.1815], ["N", 0.0, 0.0, 0.1815], ["N", 0.1667, 0.3333, 0.1815], ["N", 0.3333, 0.6667, 0.1815], ["N", 0.3333, 0.1667, 0.1815], ["N", 0.5, 0.5, 0.1815], ["N", 0.6667, 0.8333, 0.1815], ["N", 0.5, 0.0, 0.1815], ["N", 0.6667, 0.3333, 0.1815], ["N", 0.8333, 0.6667, 0.1815], ["N", 0.8333, 0.1667, 0.1815], ["Ga", 0.0, 0.5, 0.2236], ["Ga", 0.1667, 0.8333, 0.2236], ["Ga", 0.0, 0.0, 0.2236], ["Ga", 0.1667, 0.3333, 0.2236], ["Ga", 0.3333, 0.6667, 0.2236], ["Ga", 0.3333, 0.1667, 0.2236], ["Ga", 0.5, 0.5, 0.2236], ["Ga", 0.6667, 0.8333, 0.2236], ["Ga", 0.5, 0.0, 0.2236], ["Ga", 0.6667, 0.3333, 0.2236], ["Ga", 0.8333, 0.6667, 0.2236], ["Ga", 0.8333, 0.1667, 0.2236], ["N", 0.1667, 0.6667, 0.2373], ["N", 0.3333, 1.0, 0.2373], ["N", 0.1667, 0.1667, 0.2373], ["N", 0.3333, 0.5, 0.2373], ["N", 0.5, 0.8333, 0.2373], ["N", 0.5, 0.3333, 0.2373], ["N", 0.6667, 0.6667, 0.2373], ["N", 0.8333, 1.0, 0.2373], ["N", 0.6667, 0.1667, 0.2373], ["N", 0.8333, 0.5, 0.2373], ["N", 0.0, 0.8333, 0.2373], ["N", 1.0, 0.3333, 0.2373], ["H", 0.3333, 1.0, 0.2593], ["H", 0.1667, 0.1667, 0.2593], ["H", 0.3333, 0.5, 0.2593], ["H", 0.5, 0.8333, 0.2593], ["H", 0.6667, 0.6667, 0.2593], ["H", 0.6667, 0.1667, 0.2593], ["H", 0.8333, 0.5, 0.2593], ["H", 0.0, 0.8333, 0.2593], ["H", 1.0, 0.3333, 0.2593], ["O", 0.4086, 0.1443, 0.7469], ["O", 0.2903, 0.1542, 0.6958], ["O", 0.0353, 0.256, 0.7763], ["O", 0.491, 0.435, 0.8447], ["O", 0.9729, 0.97, 0.6419], ["Ta", 0.7206, 0.6223, 0.7173], ["O", 0.7175, 0.0774, 0.9144], ["O", 0.703, 0.682, 0.8543], ["O", 0.2732, 0.7024, 0.7842], ["Ta", 0.7905, 0.725, 0.8911], ["Ta", 0.8189, 0.0197, 0.938], ["Ta", 0.4023, 0.7002, 0.809], ["O", 0.3446, 0.6698, 0.9609], ["O", 0.9818, 0.3917, 0.6893], ["Ta", 0.6558, 0.8532, 0.7698], ["O", 0.1564, 0.4659, 0.9112], ["Ta", 0.1029, 0.3009, 0.8828], ["Mg", 0.2988, 0.3575, 0.8311], ["Mg", 0.0223, 0.3507, 0.9444], ["O", 0.6131, 0.8288, 0.644], ["O", 0.1277, 0.9077, 0.6927], ["Ta", 0.4142, 0.0315, 0.8716], ["O", 0.6496, 0.3167, 0.963], ["O", 0.3048, 0.1483, 0.9606], ["O", 0.496, 0.8463, 0.7458], ["O", 0.5861, 0.4035, 0.7904], ["O", 0.8389, 0.1727, 0.6437], ["Mg", 0.761, 0.0856, 0.8724], ["O", 0.1821, 0.7291, 0.9107], ["Ta", 0.9924, 0.2484, 0.6686], ["O", 0.8079, 0.6875, 0.8077], ["O", 0.7942, 0.5256, 0.6889], ["O", 0.6395, 0.9762, 0.6932], ["O", 0.5535, 0.6794, 0.7909], ["O", 0.8253, 0.9303, 0.7913], ["Ta", 0.9775, 0.8359, 0.6635], ["O", 0.4047, 0.7279, 0.9086], ["O", 0.3819, 0.7117, 0.6961], ["O", 0.7794, 0.0374, 0.7473], ["O", 0.0093, 0.1798, 0.9164], ["O", 0.2258, 0.4278, 0.6832], ["O", 0.3884, 0.9564, 0.697], ["Mg", 0.1486, 0.028, 0.8603], ["O", 0.3821, 0.1756, 0.8683], ["Ta", 0.3076, 0.7337, 0.7347], ["Mg", 0.4695, 0.3641, 0.8854], ["Mg", 0.932, 0.435, 0.8439], ["O", 0.461, 0.987, 0.6437], ["O", 0.1703, 0.8804, 0.643], ["O", 0.8358, 0.7926, 0.6925], ["O", 0.2528, 0.5501, 0.7445], ["O", 0.0335, 0.4737, 0.8088], ["Ta", 0.6671, 0.5195, 0.8249], ["O", 0.3262, 0.693, 0.6453], ["O", 0.2925, 0.322, 0.9108], ["O", 0.1043, 0.0274, 0.7501], ["Ta", 0.4973, 0.8611, 0.6681], ["Ta", 0.2497, 0.6242, 0.8814], ["O", 0.7516, 0.2096, 0.7926], ["O", 0.5865, 0.321, 0.9129], ["O", 0.0515, 0.9861, 0.8204], ["O", 0.858, 0.1802, 0.9627], ["Mg", 0.5986, 0.0756, 0.8147], ["O", 0.6207, 0.5679, 0.9077], ["O", 0.5143, 0.4555, 0.6474], ["O", 0.8114, 0.8809, 0.9103], ["Mg", 0.07, 0.7518, 0.8789], ["Ta", 0.1303, 0.4579, 0.7796], ["Mg", 0.3306, 0.4946, 0.9384], ["Ta", 0.6431, 0.4657, 0.941], ["O", 0.8107, 0.6141, 0.9594], ["O", 0.5472, 0.4719, 0.7037], ["O", 0.1799, 0.3346, 0.9612], ["O", 0.9018, 0.6545, 0.9056], ["O", 0.7159, 0.3642, 0.6377], ["O", 0.2533, 0.4664, 0.8635], ["O", 0.9598, 0.1121, 0.6943], ["Ta", 0.4314, 0.2249, 0.7844], ["O", 0.2947, 0.4948, 0.8046], ["O", 0.1534, 0.0289, 0.9064], ["O", 0.187, 0.8104, 0.9604], ["O", 0.3726, 0.7248, 0.848], ["O", 0.2767, 0.2329, 0.7958], ["O", 0.5889, 0.0699, 0.8561], ["Ta", 0.8637, 0.8632, 0.8288], ["O", 0.8832, 0.6797, 0.6406], ["O", 0.4983, 0.4787, 0.9602], ["O", 0.3467, 0.1707, 0.6399], ["O", 0.0661, 0.5069, 0.6413], ["Mg", 0.5778, 0.1078, 0.7115], ["O", 0.9789, 0.4271, 0.7525], ["Ta", 0.3436, 0.8184, 0.9377], ["O", 0.5508, 0.8954, 0.8003], ["Mg", 0.0109, 0.6559, 0.94], ["O", 0.7978, 0.9624, 0.8493], ["O", 0.9588, 0.8352, 0.8649], ["O", 0.1503, 0.2062, 0.8565], ["Mg", 0.794, 0.9522, 0.7094], ["O", 0.2408, 0.8973, 0.8589], ["O", 0.0825, 0.5932, 0.8646], ["Mg", 0.0621, 0.0934, 0.7857], ["Ta", 0.1774, 0.1518, 0.9345], ["O", 0.9985, 0.4973, 0.9606], ["O", 0.2265, 0.8496, 0.745], ["O", 0.0, 0.0279, 0.9588], ["Mg", 0.3523, 0.3553, 0.682], ["O", 0.4238, 0.9936, 0.9107], ["O", 0.1327, 0.6482, 0.7057], ["O", 0.6883, 0.7602, 0.7372], ["O", 0.6941, 0.8813, 0.9624], ["Mg", 0.5878, 0.1514, 0.9339], ["Ta", 0.1802, 0.5643, 0.6751], ["Ta", 0.8414, 0.2279, 0.7591], ["O", 0.4844, 0.9779, 0.9609], ["Mg", 0.9141, 0.4835, 0.7181], ["O", 0.1292, 0.266, 0.641], ["Ta", 0.3212, 0.0375, 0.6676], ["Ta", 0.6328, 0.3986, 0.668], ["O", 0.762, 0.4468, 0.8424], ["Ta", 0.2274, 0.0069, 0.7291], ["O", 0.444, 0.1066, 0.8092], ["O", 0.7379, 0.2562, 0.7309], ["O", 0.5384, 0.2169, 0.6819], ["O", 0.815, 0.5787, 0.7419], ["O", 0.9357, 0.2799, 0.8673]]}, "structure_after_r2scan": {"lattice_angstrom": [[9.567, 5.524, 0.0], [-9.567, 5.524, 0.0], [0.0, 0.0, 46.467]], "sites_fractional": [["Ga", 0.0058, 0.4995, 0.6036], ["Ga", 0.1684, 0.8387, 0.6036], ["Ga", 0.9984, 0.0, 0.6024], ["Ga", 0.1612, 0.3267, 0.6035], ["Ga", 0.3299, 0.6674, 0.6042], ["Ga", 0.3343, 0.1679, 0.601], ["Ga", 0.5004, 0.493, 0.6071], ["Ga", 0.662, 0.8304, 0.6043], ["Ga", 0.497, 0.9996, 0.6028], ["Ga", 0.6707, 0.3353, 0.6009], ["Ga", 0.8396, 0.665, 0.6023], ["Ga", 0.8328, 0.1675, 0.6039], ["N", 0.1673, 0.6718, 0.5899], ["N", 0.3339, 0.001, 0.5889], ["N", 0.1656, 0.1637, 0.5887], ["N", 0.3339, 0.4985, 0.5926], ["N", 0.4975, 0.8325, 0.5896], ["N", 0.5018, 0.3345, 0.5889], ["N", 0.6665, 0.6629, 0.5923], ["N", 0.8292, 0.9976, 0.5906], ["N", 0.6653, 0.1643, 0.59], ["N", 0.8411, 0.5009, 0.5888], ["N", 0.002, 0.8356, 0.5888], ["N", 0.9993, 0.3309, 0.5889], ["Ga", 0.1666, 0.6676, 0.5481], ["Ga", 0.3332, 0.9997, 0.5474], ["Ga", 0.1662, 0.1663, 0.5473], ["Ga", 0.3338, 0.4998, 0.5492], ["Ga", 0.4994, 0.8332, 0.548], ["Ga", 0.5002, 0.3343, 0.5475], ["Ga", 0.6661, 0.6657, 0.5489], ["Ga", 0.8325, 0.9998, 0.5483], ["Ga", 0.6666, 0.1659, 0.5479], ["Ga", 0.8354, 0.5006, 0.5474], ["Ga", 0.0009, 0.8339, 0.5475], ["Ga", 0.9999, 0.3331, 0.5477], ["N", 0.0, 0.5, 0.5342], ["N", 0.1667, 0.8333, 0.5342], ["N", 0.0, 0.0, 0.5342], ["N", 0.1667, 0.3333, 0.5342], ["N", 0.3333, 0.6667, 0.5342], ["N", 0.3333, 0.1667, 0.5342], ["N", 0.5, 0.5, 0.5342], ["N", 0.6667, 0.8333, 0.5342], ["N", 0.5, 0.0, 0.5342], ["N", 0.6667, 0.3333, 0.5342], ["N", 0.8333, 0.6667, 0.5342], ["N", 0.8333, 0.1667, 0.5342], ["Ga", 0.0, 0.5, 0.492], ["Ga", 0.1667, 0.8333, 0.492], ["Ga", 0.0, 0.0, 0.492], ["Ga", 0.1667, 0.3333, 0.492], ["Ga", 0.3333, 0.6667, 0.492], ["Ga", 0.3333, 0.1667, 0.492], ["Ga", 0.5, 0.5, 0.492], ["Ga", 0.6667, 0.8333, 0.492], ["Ga", 0.5, 0.0, 0.492], ["Ga", 0.6667, 0.3333, 0.492], ["Ga", 0.8333, 0.6667, 0.492], ["Ga", 0.8333, 0.1667, 0.492], ["N", 0.1667, 0.6667, 0.4783], ["N", 0.3333, 1.0, 0.4783], ["N", 0.1667, 0.1667, 0.4783], ["N", 0.3333, 0.5, 0.4783], ["N", 0.5, 0.8333, 0.4783], ["N", 0.5, 0.3333, 0.4783], ["N", 0.6667, 0.6667, 0.4783], ["N", 0.8333, 1.0, 0.4783], ["N", 0.6667, 0.1667, 0.4783], ["N", 0.8333, 0.5, 0.4783], ["N", 0.0, 0.8333, 0.4783], ["N", 1.0, 0.3333, 0.4783], ["Ga", 0.1667, 0.6667, 0.4361], ["Ga", 0.3333, 1.0, 0.4361], ["Ga", 0.1667, 0.1667, 0.4361], ["Ga", 0.3333, 0.5, 0.4361], ["Ga", 0.5, 0.8333, 0.4361], ["Ga", 0.5, 0.3333, 0.4361], ["Ga", 0.6667, 0.6667, 0.4361], ["Ga", 0.8333, 1.0, 0.4361], ["Ga", 0.6667, 0.1667, 0.4361], ["Ga", 0.8333, 0.5, 0.4361], ["Ga", 0.0, 0.8333, 0.4361], ["Ga", 1.0, 0.3333, 0.4361], ["N", 0.0, 0.5, 0.4224], ["N", 0.1667, 0.8333, 0.4224], ["N", 0.0, 0.0, 0.4224], ["N", 0.1667, 0.3333, 0.4224], ["N", 0.3333, 0.6667, 0.4224], ["N", 0.3333, 0.1667, 0.4224], ["N", 0.5, 0.5, 0.4224], ["N", 0.6667, 0.8333, 0.4224], ["N", 0.5, 0.0, 0.4224], ["N", 0.6667, 0.3333, 0.4224], ["N", 0.8333, 0.6667, 0.4224], ["N", 0.8333, 0.1667, 0.4224], ["Ga", 0.0, 0.5, 0.3802], ["Ga", 0.1667, 0.8333, 0.3802], ["Ga", 0.0, 0.0, 0.3802], ["Ga", 0.1667, 0.3333, 0.3802], ["Ga", 0.3333, 0.6667, 0.3802], ["Ga", 0.3333, 0.1667, 0.3802], ["Ga", 0.5, 0.5, 0.3802], ["Ga", 0.6667, 0.8333, 0.3802], ["Ga", 0.5, 0.0, 0.3802], ["Ga", 0.6667, 0.3333, 0.3802], ["Ga", 0.8333, 0.6667, 0.3802], ["Ga", 0.8333, 0.1667, 0.3802], ["N", 0.1667, 0.6667, 0.3665], ["N", 0.3333, 1.0, 0.3665], ["N", 0.1667, 0.1667, 0.3665], ["N", 0.3333, 0.5, 0.3665], ["N", 0.5, 0.8333, 0.3665], ["N", 0.5, 0.3333, 0.3665], ["N", 0.6667, 0.6667, 0.3665], ["N", 0.8333, 1.0, 0.3665], ["N", 0.6667, 0.1667, 0.3665], ["N", 0.8333, 0.5, 0.3665], ["N", 0.0, 0.8333, 0.3665], ["N", 1.0, 0.3333, 0.3665], ["H", 0.3333, 1.0, 0.3445], ["H", 0.1667, 0.1667, 0.3445], ["H", 0.3333, 0.5, 0.3445], ["H", 0.5, 0.8333, 0.3445], ["H", 0.6667, 0.6667, 0.3445], ["H", 0.6667, 0.1667, 0.3445], ["H", 0.8333, 0.5, 0.3445], ["H", 0.0, 0.8333, 0.3445], ["H", 1.0, 0.3333, 0.3445], ["Ga", 0.9989, 0.5024, 0.9997], ["Ga", 0.1697, 0.8343, 0.0001], ["Ga", 0.9994, 0.0044, 0.9989], ["Ga", 0.1671, 0.3337, 0.0007], ["Ga", 0.3315, 0.668, 0.0011], ["Ga", 0.3307, 0.1665, 0.9996], ["Ga", 0.4975, 0.4986, 0.0011], ["Ga", 0.6672, 0.8386, 0.001], ["Ga", 0.4987, 0.999, 0.0004], ["Ga", 0.6664, 0.3319, 0.0018], ["Ga", 0.8293, 0.6619, 0.9995], ["Ga", 0.8365, 0.1704, 0.0025], ["N", 0.1657, 0.6675, 0.0147], ["N", 0.3333, 0.0021, 0.0139], ["N", 0.1654, 0.1664, 0.0142], ["N", 0.3342, 0.5021, 0.014], ["N", 0.4994, 0.8339, 0.0145], ["N", 0.4973, 0.3322, 0.0142], ["N", 0.6658, 0.6684, 0.0129], ["N", 0.8355, 0.0021, 0.015], ["N", 0.6653, 0.1647, 0.0142], ["N", 0.8317, 0.4997, 0.0147], ["N", 0.9982, 0.8334, 0.0114], ["N", 0.003, 0.3381, 0.0147], ["Ga", 0.1663, 0.6665, 0.056], ["Ga", 0.3333, 0.0005, 0.0557], ["Ga", 0.1664, 0.1665, 0.0558], ["Ga", 0.3333, 0.5003, 0.056], ["Ga", 0.4999, 0.8335, 0.0561], ["Ga", 0.499, 0.3327, 0.056], ["Ga", 0.6668, 0.667, 0.0556], ["Ga", 0.8343, 0.0004, 0.0563], ["Ga", 0.6662, 0.166, 0.0561], ["Ga", 0.8337, 0.5002, 0.0561], ["Ga", 0.9998, 0.8336, 0.0548], ["Ga", 0.001, 0.3348, 0.0561], ["N", 0.0, 0.5, 0.0697], ["N", 0.1667, 0.8333, 0.0697], ["N", 0.0, 0.0, 0.0697], ["N", 0.1667, 0.3333, 0.0697], ["N", 0.3333, 0.6667, 0.0697], ["N", 0.3333, 0.1667, 0.0697], ["N", 0.5, 0.5, 0.0697], ["N", 0.6667, 0.8333, 0.0697], ["N", 0.5, 0.0, 0.0697], ["N", 0.6667, 0.3333, 0.0697], ["N", 0.8333, 0.6667, 0.0697], ["N", 0.8333, 0.1667, 0.0697], ["Ga", 0.0, 0.5, 0.1118], ["Ga", 0.1667, 0.8333, 0.1118], ["Ga", 0.0, 0.0, 0.1118], ["Ga", 0.1667, 0.3333, 0.1118], ["Ga", 0.3333, 0.6667, 0.1118], ["Ga", 0.3333, 0.1667, 0.1118], ["Ga", 0.5, 0.5, 0.1118], ["Ga", 0.6667, 0.8333, 0.1118], ["Ga", 0.5, 0.0, 0.1118], ["Ga", 0.6667, 0.3333, 0.1118], ["Ga", 0.8333, 0.6667, 0.1118], ["Ga", 0.8333, 0.1667, 0.1118], ["N", 0.1667, 0.6667, 0.1256], ["N", 0.3333, 1.0, 0.1256], ["N", 0.1667, 0.1667, 0.1256], ["N", 0.3333, 0.5, 0.1256], ["N", 0.5, 0.8333, 0.1256], ["N", 0.5, 0.3333, 0.1256], ["N", 0.6667, 0.6667, 0.1256], ["N", 0.8333, 1.0, 0.1256], ["N", 0.6667, 0.1667, 0.1256], ["N", 0.8333, 0.5, 0.1256], ["N", 0.0, 0.8333, 0.1256], ["N", 1.0, 0.3333, 0.1256], ["Ga", 0.1667, 0.6667, 0.1677], ["Ga", 0.3333, 1.0, 0.1677], ["Ga", 0.1667, 0.1667, 0.1677], ["Ga", 0.3333, 0.5, 0.1677], ["Ga", 0.5, 0.8333, 0.1677], ["Ga", 0.5, 0.3333, 0.1677], ["Ga", 0.6667, 0.6667, 0.1677], ["Ga", 0.8333, 1.0, 0.1677], ["Ga", 0.6667, 0.1667, 0.1677], ["Ga", 0.8333, 0.5, 0.1677], ["Ga", 0.0, 0.8333, 0.1677], ["Ga", 1.0, 0.3333, 0.1677], ["N", 0.0, 0.5, 0.1815], ["N", 0.1667, 0.8333, 0.1815], ["N", 0.0, 0.0, 0.1815], ["N", 0.1667, 0.3333, 0.1815], ["N", 0.3333, 0.6667, 0.1815], ["N", 0.3333, 0.1667, 0.1815], ["N", 0.5, 0.5, 0.1815], ["N", 0.6667, 0.8333, 0.1815], ["N", 0.5, 0.0, 0.1815], ["N", 0.6667, 0.3333, 0.1815], ["N", 0.8333, 0.6667, 0.1815], ["N", 0.8333, 0.1667, 0.1815], ["Ga", 0.0, 0.5, 0.2236], ["Ga", 0.1667, 0.8333, 0.2236], ["Ga", 0.0, 0.0, 0.2236], ["Ga", 0.1667, 0.3333, 0.2236], ["Ga", 0.3333, 0.6667, 0.2236], ["Ga", 0.3333, 0.1667, 0.2236], ["Ga", 0.5, 0.5, 0.2236], ["Ga", 0.6667, 0.8333, 0.2236], ["Ga", 0.5, 0.0, 0.2236], ["Ga", 0.6667, 0.3333, 0.2236], ["Ga", 0.8333, 0.6667, 0.2236], ["Ga", 0.8333, 0.1667, 0.2236], ["N", 0.1667, 0.6667, 0.2373], ["N", 0.3333, 1.0, 0.2373], ["N", 0.1667, 0.1667, 0.2373], ["N", 0.3333, 0.5, 0.2373], ["N", 0.5, 0.8333, 0.2373], ["N", 0.5, 0.3333, 0.2373], ["N", 0.6667, 0.6667, 0.2373], ["N", 0.8333, 1.0, 0.2373], ["N", 0.6667, 0.1667, 0.2373], ["N", 0.8333, 0.5, 0.2373], ["N", 0.0, 0.8333, 0.2373], ["N", 1.0, 0.3333, 0.2373], ["H", 0.3333, 1.0, 0.2593], ["H", 0.1667, 0.1667, 0.2593], ["H", 0.3333, 0.5, 0.2593], ["H", 0.5, 0.8333, 0.2593], ["H", 0.6667, 0.6667, 0.2593], ["H", 0.6667, 0.1667, 0.2593], ["H", 0.8333, 0.5, 0.2593], ["H", 0.0, 0.8333, 0.2593], ["H", 1.0, 0.3333, 0.2593], ["O", 0.389, 0.163, 0.7504], ["O", 0.2923, 0.1678, 0.6954], ["O", 0.0212, 0.2768, 0.7777], ["O", 0.4762, 0.4521, 0.8454], ["O", 0.9757, 0.9691, 0.6422], ["Ta", 0.7159, 0.6316, 0.7172], ["O", 0.7106, 0.0846, 0.9156], ["O", 0.6885, 0.7008, 0.8547], ["O", 0.2165, 0.699, 0.7975], ["Ta", 0.7866, 0.7371, 0.8905], ["Ta", 0.8136, 0.0265, 0.9384], ["Ta", 0.3746, 0.7066, 0.8106], ["O", 0.3387, 0.6772, 0.9613], ["O", 0.9824, 0.4073, 0.6896], ["Ta", 0.6247, 0.8526, 0.7678], ["O", 0.1473, 0.4739, 0.9117], ["Ta", 0.0901, 0.3088, 0.8834], ["Mg", 0.2839, 0.3738, 0.8317], ["Mg", 0.0169, 0.3565, 0.9449], ["O", 0.6134, 0.818, 0.6429], ["O", 0.138, 0.9275, 0.6922], ["Ta", 0.4054, 0.0466, 0.8706], ["O", 0.6461, 0.3233, 0.9626], ["O", 0.3005, 0.1547, 0.9603], ["O", 0.4903, 0.8824, 0.7431], ["O", 0.5817, 0.4094, 0.7939], ["O", 0.8437, 0.1844, 0.643], ["Mg", 0.7483, 0.0958, 0.8735], ["O", 0.1787, 0.7414, 0.9105], ["Ta", 0.9946, 0.2654, 0.6686], ["O", 0.7884, 0.6968, 0.8077], ["O", 0.7819, 0.5253, 0.6882], ["O", 0.6464, 0.9716, 0.6908], ["O", 0.5147, 0.6792, 0.7862], ["O", 0.7823, 0.9271, 0.7924], ["Ta", 0.9832, 0.8367, 0.6637], ["O", 0.3979, 0.7322, 0.9096], ["O", 0.3829, 0.711, 0.6945], ["O", 0.7763, 0.0463, 0.7463], ["O", 0.0033, 0.1873, 0.9171], ["O", 0.2159, 0.4263, 0.6829], ["O", 0.3913, 0.9493, 0.6957], ["Mg", 0.1356, 0.0378, 0.8586], ["O", 0.3735, 0.1909, 0.8686], ["Ta", 0.3024, 0.7711, 0.7282], ["Mg", 0.463, 0.3774, 0.8858], ["Mg", 0.9128, 0.4474, 0.849], ["O", 0.4657, 0.9867, 0.6432], ["O", 0.1759, 0.8799, 0.6437], ["O", 0.8458, 0.8014, 0.6932], ["O", 0.2398, 0.613, 0.7494], ["O", 0.9786, 0.4622, 0.8108], ["Ta", 0.6559, 0.534, 0.8273], ["O", 0.3256, 0.6934, 0.6437], ["O", 0.2867, 0.3319, 0.911], ["O", 0.0854, 0.0519, 0.749], ["Ta", 0.5012, 0.8572, 0.6664], ["Ta", 0.2427, 0.6342, 0.8821], ["O", 0.7209, 0.2042, 0.789], ["O", 0.5798, 0.3278, 0.9126], ["O", 0.0321, 0.0001, 0.8187], ["O", 0.8554, 0.1866, 0.9633], ["Mg", 0.5842, 0.0765, 0.8148], ["O", 0.6181, 0.5764, 0.9076], ["O", 0.4929, 0.4496, 0.647], ["O", 0.8086, 0.8915, 0.9103], ["Mg", 0.0657, 0.7673, 0.8788], ["Ta", 0.1008, 0.4897, 0.783], ["Mg", 0.3247, 0.504, 0.9383], ["Ta", 0.6394, 0.4733, 0.9405], ["O", 0.807, 0.6187, 0.9597], ["O", 0.5462, 0.482, 0.7034], ["O", 0.1762, 0.3416, 0.9613], ["O", 0.8989, 0.668, 0.9056], ["O", 0.6937, 0.3726, 0.6388], ["O", 0.2376, 0.4737, 0.8636], ["O", 0.9609, 0.1284, 0.6939], ["Ta", 0.4227, 0.2347, 0.7886], ["O", 0.2642, 0.5001, 0.8047], ["O", 0.1459, 0.038, 0.9058], ["O", 0.1828, 0.8162, 0.9607], ["O", 0.3733, 0.7366, 0.8505], ["O", 0.2692, 0.2466, 0.7989], ["O", 0.5824, 0.0842, 0.8562], ["Ta", 0.8456, 0.8773, 0.8278], ["O", 0.8922, 0.6813, 0.6406], ["O", 0.4949, 0.4855, 0.9601], ["O", 0.3367, 0.1693, 0.6406], ["O", 0.0678, 0.4937, 0.6401], ["Mg", 0.5882, 0.0964, 0.7106], ["O", 0.9649, 0.44, 0.7524], ["Ta", 0.3397, 0.8276, 0.9377], ["O", 0.5169, 0.8948, 0.799], ["Mg", 0.0069, 0.6631, 0.9399], ["O", 0.7906, 0.9803, 0.8499], ["O", 0.9483, 0.8439, 0.8636], ["O", 0.1355, 0.2152, 0.8565], ["Mg", 0.8036, 0.9608, 0.7103], ["O", 0.2314, 0.9125, 0.8582], ["O", 0.0779, 0.6078, 0.8647], ["Mg", 0.0656, 0.1279, 0.7863], ["Ta", 0.1731, 0.1602, 0.9343], ["O", 0.9949, 0.5043, 0.9608], ["O", 0.2198, 0.8773, 0.743], ["O", 0.9964, 0.0344, 0.959], ["Mg", 0.3006, 0.3182, 0.6671], ["O", 0.4155, 0.0014, 0.9096], ["O", 0.138, 0.6755, 0.6998], ["O", 0.6784, 0.77, 0.7359], ["O", 0.6902, 0.8864, 0.9627], ["Mg", 0.5791, 0.1581, 0.9332], ["Ta", 0.1824, 0.5711, 0.6738], ["Ta", 0.8345, 0.2322, 0.759], ["O", 0.4809, 0.9859, 0.9606], ["Mg", 0.8816, 0.4677, 0.7176], ["O", 0.1342, 0.2675, 0.6412], ["Ta", 0.3242, 0.0396, 0.669], ["Ta", 0.6101, 0.396, 0.6708], ["O", 0.7496, 0.4711, 0.8488], ["Ta", 0.2182, 0.0396, 0.7298], ["O", 0.4275, 0.1102, 0.8132], ["O", 0.7401, 0.2616, 0.7276], ["O", 0.5311, 0.2074, 0.6823], ["O", 0.8028, 0.5807, 0.742], ["O", 0.9216, 0.2912, 0.8699]]}, "definitions": "The barrier for holes is the channel's valence edge less the insulator's, and that for electrons is the insulator's conduction edge less the channel's. By our own rule, the glass's valence edge passes over one filled level for every 20 anions, which in oxides usually puts it 0.2 to 0.7 eV under the highest, and with nitrogen can put it further. Its conduction edge passes over up to as many empty levels that are spread over fewer than ten atoms.", "run_times": ["r²SCAN and HSE06 on the channel's crystal (4 atoms): 11 s on 16 vCPUs (Intel Xeon).", "melt, quench and vibrations of the glass with PET-MAD, 6 runs (107 atoms): 2,184 to 2,443 s each on 4 vCPUs (AMD EPYC).", "r²SCAN relaxation of the glass in the DFT code, 6 runs (107 atoms): 145 to 549 s each on 16 vCPUs (AMD EPYC, Intel Xeon).", "levels of the glass in the DFT code, once with HSE06 and twice with dielectric-dependent PBE0, 6 runs (107 atoms): 219 to 254 s each on 16 vCPUs (AMD EPYC).", "melt and quench of the insulator on the channel with PET-MAD, 10 runs (293 atoms): 754 to 2,366 s each on 16 vCPUs (AMD EPYC, Intel Xeon).", "r²SCAN relaxation of the stack in the DFT code, 10 runs (383 atoms): 491 to 1,265 s each on 16 vCPUs (AMD EPYC, Intel Xeon)."]}